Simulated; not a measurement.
{"kind": "the pinning of a ferroelectric domain wall by a point defect", "material": "Hf₀.₅Zr₀.₅O₂ (ordered, in planes that alternate along c)", "phase": "the polar orthorhombic phase (Pca2₁), with its long axis a, its polar and spacer layers of oxygen stacked along b, and its polar axis c. Its non-polar parent is taken as the cubic fluorite", "condition": "on its own relaxed lattice", "wall": "180° wall on (010), with the tetragonal pattern kept and the polar layers in register", "domains": "B is A under the operation (−a,b,−c) about a cation's site of the cubic fluorite. The tetragonal pattern is the oxygen columns' alternating shift along a.", "route": "As the wall moves, each oxygen stays within its own tetrahedron of cations.", "defect": "La in place of Hf paired with a vacancy of O, with a charge of +1", "site": "at (0, 0, 0) and (−0.25, −0.25, −0.25) of the non-polar parent's cell. The oxygen's site has 3 cation neighbours in A and 3 in B", "method": "Plane-wave PAW DFT at 0 K, with no applied field and no zero-point energy, in our DFT code, whose builds are named with the runs below. The main method is r²SCAN+rVV10, on whose forces the structures were relaxed. The periodic cell has 216 sites and two walls, and is 45 Å long. Its vectors are held at the clean cell's, midway through a step. The defect repeats every 7.3 Å along the wall, one to 53 Å², and every energy is for that area. A uniform background balances its charge, with no correction. Its images make a charged sheet, whose field can attract a wall that is more polarisable than a domain. One wall was put at 4 places, 5.0 Å apart. At each, the defect began on its own site, wherever the switching had carried that, and its diffusion wasn't searched. Deep in a domain the defect lies 13.3 Å or more from either wall. Each time DFT relaxed it, the learned potential PET-MAD then relaxed 11 shaken copies, and DFT tried the lowest other forms that it found, and those from the wall's other places, if any. PET-MAD also relaxed up to 22 starts each time with one nearby oxygen moved by about 1 Å. DFT tried up to three low forms from those, and any like forms from the other places, short of a hop, which lowered none of the structures. Switching carries one part of the defect along, and a wall that leaves it behind wasn't calculated. A wall's stated distance leaves out any slide or lean of under a fifth of a step. At its lowest place, the host's moves and any empty site count from a clean cell whose wall lies only about there, which can shift them by 0.1 Å or more. A climbing elastic band joins each place to the next. It began on the clean wall's path, and on another too where PET-MAD found a lower one from other orders of the moving rows. The values in r²SCAN, PBEsol, LDA and HSE06 are single points on the main method's structures, stretched to each one's own lattice, which tend to agree better than separate relaxations would. At this wall the LDA can favour the form halfway through a step, where it usually has no point. So its barriers, which count from a band's ends, can lie far under its highest climbs, as they did by 21 to 69% in three alloys that are rich in Zr. Our DFT code's energies are on a shifted 2×2×1 k-mesh, at a cutoff of 540 eV (510 in HSE06). Its search for lower electronic states was on for each of those points, which were closed shells, without spin.", "numerical_checks": "For 55 cases in AlN, GaN and ZnO, a cell of 1.5 or 2 times the area, with longer columns, changed 54 bindings by 0.012 eV on average (7% of their mean size, and 0.15 eV at most, though some under 0.04 eV rose by half or more), and one by 0.22 eV, or 46% (GaN's N vacancy with a charge of +3, which took another form in the wider cell). But the barrier through the defect, less the clean wall's, fell in 46 of the 47 that have one, on average by about 100% of its mean size, and in nine enough to change its sign. For three defects in PbTiO₃, at 2.25 times the area, those two changes were 27% and 87%. For six at HfO₂'s Pbca wall, at twice the area, they were 7% and 104%, and for a charged vacancy the second changed sign. At another of HfO₂'s (010) walls three bindings fell by 8 to 38%, most for a charged vacancy that had held the wall partway through a step. So barriers, and such bindings, hold only for the cell that is named. Other walls of fluorites, and the niobates, hadn't been compared so. In 16 cases VASP's bindings on the same structures differed by 4% on average. Three times as many shaken copies changed none of 15 defects in AlN, HfO₂ and PbTiO₃ by over 1 meV, but shakes can miss a lower form altogether. Only fluorites can have had such starts, and the method says if they did. ", "lab_check": "No measured wall energy, barrier or binding energy was found for HfO₂ or ZrO₂, so these values are unchecked. Of the first twelve 180° walls calculated in Hf₀.₅Zr₀.₅O₂, the main method's lowest is the one that is locally Pbca, which is the one that has been imaged (PMC8814215). That is a weak test, since earlier calculations agree. A preprint's line scans find more La at two of HfO₂'s walls than in the domains (arXiv:2603.15041), and our mark, set beforehand, was that La paired with a vacancy binds by over 0.05 eV at more than half of the walls. It does so at four of the six that were calculated, one of them by only 0.07 eV, and the other two give no binding, since the vacancy hops. That too is weak, as it tests only a sign, and our rule for telling a hop was settled after those runs.", "doubts": ["Some of these results are doubtful; see the notes after them."], "frame": "The wall lies in the xy plane, with the domain A above it and B below, and a step moves it upwards, so that B grows. From the non-polar parent, A's cations are shifted against its anions towards +x, and B's towards −x, and at a 90° wall both towards +z as well. A row is a line of atoms along x.", "energy_deep_in_B_less_that_deep_in_A_eV": {"r²SCAN+rVV10": -0.319, "r²SCAN": -0.291, "PBEsol": -0.269, "LDA": -0.318, "HSE06": -0.276}, "clean_wall's_barrier_eV": {"r²SCAN+rVV10": 0.141, "r²SCAN": 0.158, "PBEsol": 0.127, "LDA": 0.08, "HSE06": 0.145}, "as_the_wall_passes": {"states": ["defect deep in A", "wall 8.3 Å below the pair's middle", "top of band 1", "wall 1.2 Å above the pair's middle, after a hop", "defect deep in B"], "energies_eV": {"r²SCAN+rVV10": [0.0, -0.064, -0.03, -2.52, -0.319], "r²SCAN": [0.0, -0.064, -0.04, -2.342, -0.291], "PBEsol": [0.0, -0.065, -0.037, -2.319, -0.269], "LDA": [0.0, -0.068, -0.034, -2.615, -0.318], "HSE06": [0.0, -0.071, -0.07, -2.338, -0.276]}}, "in_r²SCAN+rVV10": {"clean_wall_energy_mJ_per_m2": 368, "single_domain": {"lattice_Å": {"a": 5.251, "b": 5.039, "c": 5.063}, "change_of_polarisation_as_the_wall_passes_by_Berry_phases_µC_per_cm2": 107.8}, "deep_in_A": {"La in place of Hf": {"distances_to_the_nearest_counter_ions_Å": [2.23, 2.31, 2.38, 2.39, 2.4, 2.44, 2.45, 3.39], "Bader_charge": 2.14}, "a vacancy of O": {"distances_of_the_nearest_counter_ions_from_the_empty_site_Å": [2.33, 2.38, 2.39, 3.22]}, "from_the_first_part_to_the_second_Å": [-1.84, -2.05, -1.67], "furthest_move_of_a_host_atom": "O, by 0.32 Å"}, "deep_in_B": {"La in place of Hf": {"distances_to_the_nearest_counter_ions_Å": [2.21, 2.25, 2.36, 2.37, 2.4, 2.44, 3.02, 3.17], "Bader_charge": 2.11}, "a vacancy of O": {"distances_of_the_nearest_counter_ions_from_the_empty_site_Å": [2.15, 2.34, 2.39, 3.28]}, "from_the_first_part_to_the_second_Å": [-0.7, -1.81, -0.93], "furthest_move_of_a_host_atom": "Hf, by 0.31 Å"}, "at_the_lowest_of_the_wall's_places": {"note": "The defect has left its named site here."}}, "from_the_last_filled_level_to_the_first_empty_one_on_the_k-mesh_deep_in_A_deep_in_B_and_at_the_lowest_place_eV": {"about": "The charged sheet bends the bands across this cell, which can narrow these by 1 eV or more, and in a squat cell its images can widen them. So they're neither the crystal's gap nor a lone defect's level.", "r²SCAN+rVV10": [3.03, 3.04, 3.68], "HSE06": [4.06, 4.06, 4.75], "with_the_walls_and_no_defect": {"r²SCAN+rVV10": 4.5, "HSE06": 5.62}}, "structure_in_r²SCAN+rVV10": {"about": "The atoms within 3.9 Å of the first-named part of the defect at the lowest of the wall's places, in Å from it. It has hopped there, and a vacancy's centre is still its old site.", "atoms": ["La 0.000 0.000 0.000", "O -1.345 -1.329 1.367", "O 1.231 -1.599 1.325", "O 1.335 1.291 1.548", "O -1.318 1.404 1.483", "O -1.321 1.535 -1.381", "O 1.340 1.620 -1.281", "O 1.624 -1.360 -1.292", "O -1.972 -1.184 -1.103", "Zr -2.336 0.102 -2.599", "Zr -2.597 2.458 0.187", "Zr 2.473 -0.217 2.587", "Zr 2.581 2.518 0.205", "Hf 0.077 2.540 -2.599", "Zr -2.573 -0.181 2.585", "Hf -0.067 -2.552 2.623", "Zr -2.481 -2.733 0.205", "Hf -0.017 2.720 2.525", "Zr 2.767 0.014 -2.492", "O 0.690 -0.788 3.580", "Zr 2.466 -2.793 0.187", "O -0.983 -1.225 -3.515", "Hf 0.276 -2.827 -2.643"]}, "notes_on_the_results": {"doubts": ["In 1 of the 5 states, which are marked below, an atom has entered the vacancy's cage of counter-ions or gone over halfway to its site, or lies over 1.8 Å off the clean wall's path. Their energies include that hop, so no binding, barrier or difference between the domains is given that would rest on them.", "Deep in B the search also found a form that is 0.81 eV lower in r²SCAN+rVV10. It isn't counted, since an atom had hopped or too much of the host had moved, so the form that is counted is only metastable.", "Beside the wall the search also found a form that is 0.24 eV under the lowest place in r²SCAN+rVV10. It isn't counted, since an atom had hopped or too much of the host had moved.", "At 2 of its places the flat wall was no minimum, and all or part of it moved with no barrier."]}, "run_times": ["r²SCAN+rVV10 relaxation of the unit cell in our DFT code, with starts or steps proposed by the learned potential PET-MAD, and its Berry phases (12 atoms): 55 s on 8 vCPUs (AMD EPYC).", "r²SCAN+rVV10 relaxations and elastic bands of a clean wall in our DFT code, with starts or steps proposed by the learned potential PET-MAD (108 atoms): 3,581 s on 8 vCPUs (AMD EPYC).", "r²SCAN+rVV10 single points in our DFT code, with a search for lower electronic states (108 atoms): 784 s on 8 vCPUs (AMD EPYC).", "r²SCAN+rVV10 relaxations and elastic bands of the clean wall in the defect's cell, in our DFT code, with starts or steps proposed by the learned potential PET-MAD (216 atoms): 1,965 s on 32 vCPUs (AMD EPYC).", "r²SCAN+rVV10 relaxations of the defect with the wall at one place, in our DFT code, with starts or steps proposed by the learned potential PET-MAD, 6 runs (215 atoms): 456 to 1,499 s each on 16 vCPUs (AMD EPYC).", "r²SCAN+rVV10 relaxations in our DFT code, where the defect's forms at the wall's places differed, from each other's (215 atoms): 7,267 s on 16 vCPUs (Intel Xeon).", "a search by the learned potential PET-MAD for forms of the defect with one anion moved far, and r²SCAN+rVV10 relaxations in our DFT code of any low ones, 6 runs (215 atoms): 166 to 1,319 s each on 16 vCPUs (AMD EPYC, Intel Xeon).", "r²SCAN+rVV10 elastic bands of one step of the wall, in our DFT code, with starts or steps proposed by the learned potential PET-MAD (215 atoms): 6,193 s on 16 vCPUs (Intel Xeon).", "r²SCAN+rVV10 single points in our DFT code, with a search for lower electronic states, 2 runs (215 to 216 atoms): 1,004 to 1,784 s each on 16 vCPUs (AMD EPYC, Intel Xeon).", "r²SCAN relaxation of the unit cell in our DFT code, with starts or steps proposed by the learned potential PET-MAD, and its Berry phases (12 atoms): 61 s on 8 vCPUs (AMD EPYC).", "r²SCAN single points in our DFT code, with a search for lower electronic states, 2 runs (215 to 216 atoms): 987 to 1,464 s each on 16 vCPUs (AMD EPYC, Intel Xeon).", "PBEsol relaxation of the unit cell in our DFT code, with starts or steps proposed by the learned potential PET-MAD, and its Berry phases (12 atoms): 62 s on 8 vCPUs (AMD EPYC).", "PBEsol single points in our DFT code, with a search for lower electronic states, 2 runs (215 to 216 atoms): 329 to 468 s each on 16 vCPUs (Intel Xeon).", "LDA relaxation of the unit cell in our DFT code, with starts or steps proposed by the learned potential PET-MAD, and its Berry phases (12 atoms): 55 s on 8 vCPUs (AMD EPYC).", "LDA single points in our DFT code, with a search for lower electronic states, 2 runs (215 to 216 atoms): 239 to 254 s each on 16 vCPUs (AMD EPYC).", "HSE06 relaxation of the unit cell in our DFT code, with starts or steps proposed by the learned potential PET-MAD (12 atoms): 60 s on 8 vCPUs (AMD EPYC).", "HSE06 single points in our DFT code, with a search for lower electronic states (216 atoms): 147 s on one H200.", "HSE06 single points in our DFT code, with a search for lower electronic states (215 atoms): 6,647 s on 32 vCPUs (AMD EPYC 9755)."]}